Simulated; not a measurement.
{"fragment": "cyclo[CH(SiCl3)CHCHCHCH]", "formula": "SiC5H5Cl3", "face": "NbSi₂(10-12)", "about": "Part of a network of reactions for the thermal atomic layer deposition of NbSi2 on itself. The slab was cut from the crystal at rev-vdW-DF2's lattice (a = 4.810, c = 6.607 Å), and is 7.6 Å thick, with its lowest 52% of atoms held and Si outermost. In rev-vdW-DF2 it had the lowest surface energy, by only 1 to 3%, of 24 endings of 6 low-index faces that aren't polar, each in its smallest cell, at chemical potentials midway between those of the film's equilibria with its two neighbouring solids. In rev-vdW-DF2's tests of this slab with Cl, CO and an adatom, a finer k-mesh than the energies' moved an energy of adsorption by up to 0.006 eV (0.5%), a wider cell (where the site was the same) by 0.01 eV (1.0%), and more held layers by 0.03 eV (2.5%), where the percentages are of those energies' mean size.", "method": "Plane-wave PAW DFT. rev-vdW-DF2 made the structures and vibrations, from starts that learned potentials proposed, and r²SCAN+rVV10, optB88-vdW and RPBE are single points on those structures. optB88-vdW is close kin to rev-vdW-DF2, so their agreement shows little, and RPBE has no dispersion, so it binds large fragments too weakly. A star marks what is adsorbed. Each fragment is alone in its cell on a clean face, where a film that grows is crowded and rough. Energies are electronic, with no zero-point energy unless they say so. The slab is Nb27Si60, with its lowest 45 atoms held, in a cell of 1.53 nm² by 25 Å, with a dipole correction. Its k-mesh is 2×2 shifted for structures and 3×3 shifted for energies, which are extrapolated from a Gaussian smearing of 0.2 eV. Each energy had a search for lower electronic states. rev-vdW-DF2's also tested for a magnet, and the other methods have spin only where it found one. Free molecules and solids were relaxed in rev-vdW-DF2 too, in cells and meshes of their own, and each method has one cutoff for them and the slab. Atoms count as bonded within 1.22 times the sum of their covalent radii plus 0.1 Å, and hollows of different stacking aren't told apart. Wavenumbers are with the slab held still, so by the reduced mass the stretch of a bond to one of its atoms is too low, by up to about half where that atom is much the lighter.", "search": "The learned potential PET-MAD relaxed 112 starts, which were made by bringing the free molecule down onto the face, so a form that lies behind a barrier isn't among them. It then tried 96 changes to the lowest. Another learned potential relaxed 144 more starts. DFT relaxed 4 of the proposed structures.", "known_errors": ["Against 9 binding energies of H, O and small molecules on Ru, Rh and Ir, derived from measurements, the mean absolute error was 0.33 eV (29% of the mean size) in rev-vdW-DF2, 0.49 (43%) in r²SCAN+rVV10, 0.33 (29%) in optB88-vdW and 0.29 (25%) in RPBE. In rev-vdW-DF2, all of them were too strong. RPBE's error is mostly that of NH₃ and two alkanes, which it binds too weakly or not at all. In rev-vdW-DF2, 7 differences between them of over 0.2 eV (0.61 on average) were 25% off, and 100% had the right sign. So rev-vdW-DF2 missed our pass mark (0.2 eV and 25%, with differences under 50% off and 85% right in sign). Trends between faces are barely tested. No measured case had a halogen, a precursor or a large ligand, or was on Mo or a compound.", "A random 75 early fragments were searched again, about three times as hard and from another seed. In rev-vdW-DF2 that found a state over 0.1 eV lower (3% of a mean formation energy) in 6 of them, by at most 0.8 eV. The larger ones among them had had about 50 to 65 starts on PET-MAD, where later ones have 112."], "adsorption_energy_eV": {"reaction": "cyclo[CH(SiCl3)CHCHCHCH](g) → cyclo[CH(SiCl3)CHCHCHCH]*", "rev-vdW-DF2": -1.38, "r²SCAN+rVV10": -1.56, "optB88-vdW": -1.38, "RPBE": -0.03, "range": "1.53 eV, 141% of their mean size (0.18 eV without RPBE)", "signs": "too near zero to tell"}, "formation_energy_eV": {"reaction": "3 HCl(g) + SiH4(g) + 5 CH4(g) → cyclo[CH(SiCl3)CHCHCHCH]* + 11 H2(g)", "rev-vdW-DF2": 2.05, "r²SCAN+rVV10": 2.52, "optB88-vdW": 1.94, "RPBE": 4.49, "range": "2.55 eV, 93% of their mean size (0.58 eV without RPBE)", "signs": "agree"}, "desorption": {"about": "Whole, by detailed balance with an ideal gas, assuming that every collision sticks with no barrier, on 15 sites a nm². It may react sooner. The adsorbate's atoms vibrate harmonically on a rigid slab, with imaginary modes and those under 50 cm⁻¹ raised to that, which understates the entropy of what is loosely bound.", "°C": [200, 300, 400], "rev-vdW-DF2_zero_point_change_on_adsorbing_eV": 0.02, "free_energy_of_adsorption_at_10_Pa_eV": {"rev-vdW-DF2": [0.12, 0.43, 0.73], "r²SCAN+rVV10": [-0.06, 0.25, 0.56], "optB88-vdW": [0.13, 0.44, 0.74]}, "log10_rate_constant_per_s": {"rev-vdW-DF2": [5.0, 7.5, 9.2], "r²SCAN+rVV10": [3.1, 5.9, 7.8], "optB88-vdW": [5.1, 7.5, 9.2], "range": [2.0, 1.6, 1.4]}, "unbound_at_this_structure_or_too_weakly_bound_for_a_rate_in": ["RPBE"]}, "in_rev-vdW-DF2": {"bonded": "C to 1 Si (×2); C to 1 Nb (×2)", "bonds_to_the_slab_Å": {"C7–Si(s)": [1.93], "C9–Nb(s)": [2.61], "C11–Nb(s)": [2.56], "C13–Si(s)": [1.98]}, "own_bonds_Å": {"Cl1–Si2": 2.05, "Si2–Cl3": 2.05, "Si2–Cl4": 2.05, "Si2–C5": 1.87, "C5–C7": 1.56, "C7–C9": 1.51, "C9–C11": 1.38, "C5–C13": 1.56, "C11–C13": 1.5}, "bader_charge_e": -1.27, "bader_charges_e": {"Cl1": -0.73, "Si2": 2.81, "Cl3": -0.73, "Cl4": -0.73, "C5": -0.68, "C7": -0.58, "C9": -0.15, "C11": -0.15, "C13": -0.54}, "work_function_eV": {"clean": 4.98, "with_it": 4.82}, "d_band_centre_of_the_bonded_atoms_when_clean_eV": 0.64, "largest_move_of_a_slab_atom_Å": 0.39, "wavenumbers_cm-1": "17 23 28 79 88 95 131 160 173 204 239 276 283 387 436 545 564 570 624 694 719 749 757 834 882 900 942 991 1021 1056 1076 1157 1166 1196 1229 1296 1469 2868 2932 2946 3088 3112", "poses_and_their_eV_above_it_on_the_structures_mesh": [["C to 1 Si (×2); C to 1 Nb (×2)", 0.0], ["C to 1 Si (×2); C to 1 Nb (×2)", 0.1], ["C to 1 Si (×2)", 0.33], ["C to 1 Si (×2); C to 1 Nb", 0.4]], "structure_Å": "Cl1 0.00 0.00 4.11; Si2 -1.28 1.59 3.86; Cl3 -3.20 0.96 4.20; Cl4 -0.80 3.06 5.21; C5 -1.13 2.21 2.10; H6 -1.39 1.32 1.50; C7 0.31 2.73 1.78; H8 1.09 2.40 2.48; C9 0.13 4.23 1.73; H10 0.97 4.92 1.84; C11 -1.20 4.58 1.77; H12 -1.57 5.60 1.89; C13 -2.11 3.39 1.82; H14 -2.91 3.51 2.57; Si(s) 0.74 2.34 -0.06; Nb(s) -0.65 4.57 -0.73; Si(s) -3.01 3.20 0.07"}, "run_times": ["a search for a fragment's poses with the learned potential PET-MAD (101 atoms): 733 s on 16 vCPUs (AMD EPYC).", "relaxations with a learned potential, and not DFT (101 atoms): 20 s on one shared H100.", "rev-vdW-DF2 relaxation of a slab, 5 runs (87 to 101 atoms): 33 to 358 s each on 16 vCPUs (AMD EPYC).", "rev-vdW-DF2 single point on a slab, with a search for lower electronic states, 3 runs (87 to 101 atoms): 16 to 216 s each on 16 vCPUs (AMD EPYC).", "r²SCAN+rVV10 single point on a slab, with a search for lower electronic states, 2 runs (87 to 101 atoms): 89 to 143 s each on 16 vCPUs (AMD EPYC).", "optB88-vdW single point on a slab, with a search for lower electronic states, 2 runs (87 to 101 atoms): 48 to 57 s each on 16 vCPUs (AMD EPYC).", "RPBE single point on a slab, with a search for lower electronic states, 2 runs (87 to 101 atoms): 24 to 35 s each on 16 vCPUs (AMD EPYC).", "rev-vdW-DF2 force constants of an adsorbate by finite differences in the DFT code, 3 runs (101 atoms): 397 to 649 s each on 16 vCPUs (AMD EPYC)."]}